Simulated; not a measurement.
{"formula": "YBi3", "space_group": "Pmm2", "property": "orbital make-up of the electronic states", "method": {"name": "r²SCAN+rVV10, with Löwdin's projections of the states", "program": "our DFT code", "known_error": "In our tests on 61 crystals, our DFT code and VASP agreed within 0.05 eV on a centre and 1 point on a share nine times in ten, but another choice of orbitals often changes a share by 10 to 60% of itself, and typically moves a centre by 0.1 eV, or by 0.3 for an early metal's d and 0.7 for a metal's p."}, "notes": ["Our DFT code projects the states on free atoms' orbitals, made orthogonal by Löwdin's method, and our own script averages over energy, so counts and shares are approximate.", "A shell's centre is the mean energy of the middle 80% of its filled states, over all its element's atoms, and its marks are the means around their 10% and 90% points. Its count includes its share of the bonds, so a formally empty shell has one too.", "Energies are from the Fermi level, and states are counted down to −17 eV. A shell may have gaps between its marks, so its centre is a mean and needn't be a level. Weight in a distant band can pull a mark far out, and the centre too.", "Densities of states are of both spins, and are converged to about 5%, except beside narrow peaks and in dips. Those at the Fermi level are averaged over about 0.1 eV, so beside a steep edge they take in its tail.", "The rest of the states lies in shells that aren't named, such as most elements' outer s, or in no orbital, as between the atoms. Most metals' empty p shells aren't projected on, so their neighbours' counts and shares take in part of that weight.", "The d shell of Y is wide enough to take in part of the neighbours' states, so its weight in the filled states and at the Fermi level can be too high.", "These states are calculated without spin–orbit coupling, which would split Bi 6p."], "structure": {"cell": {"a": 4.518, "b": 6.297, "c": 4.611}, "sites": [["Y", "1a", 0, 0, 0], ["Bi", "1b", 0, 0.5, 0.1383], ["Bi", "1c", 0.5, 0, 0.5101], ["Bi", "1d", 0.5, 0.5, 0.6976]], "relaxed_in": "r²SCAN+rVV10", "starting_structure": "a calculated one from the Alexandria database"}, "values": {"filled_shells": {"Y 4d": {"electrons_per_atom": 1.8, "centre_eV": -2.35, "lower_mark_eV": null, "upper_mark_eV": -0.8}, "Bi 6s": {"electrons_per_atom": 1.8, "centre_eV": -10.88, "lower_mark_eV": -12.7, "upper_mark_eV": -7.1}, "Bi 6p": {"electrons_per_atom": 3.4, "centre_eV": -2.57, "lower_mark_eV": -5.7, "upper_mark_eV": -1.0}}, "states_at_the_fermi_level_per_eV_per_atom": 0.079, "mean_states_per_eV_per_atom_in_ranges_from_the_fermi_level": {"−1.5 to 0 eV": 0.54, "−0.3 to 0 eV": 0.062, "0 to 0.3 eV": 0.079, "0 to 1.5 eV": 0.45}, "shares_at_the_fermi_level_percent": {"Bi 6p": 81, "Bi 6s": 9, "Y 4d": 8, "the rest": 3}, "states_at_the_fermi_level_per_eV_per_atom_of_its_element": {"Y 4d": 0.025, "Bi 6s": 0.009, "Bi 6p": 0.085}}, "ground_state": {"method": "r²SCAN+rVV10", "program": "our DFT code", "energy_above_hull_meV_per_atom": 83, "magnetic_order": "none"}, "notes_on_the_results": {"notes": ["Part of Y 4d lies far down, among the s bands, which pull its lower mark down to −8.3 eV, so that isn't given as a value.", "Within 1.5 eV of the Fermi level the density of states, per eV and atom and averaged over about 0.1 eV, is highest (1.08) at −1.45 eV. It stays above half of that from −2.68 to −0.63 eV, which reaches beyond those 1.5 eV. Within 1.5 eV of the Fermi level it is lowest (0.049) at −0.05 eV.", "The remaining notes are on the crystal's structure and ground state.", "Spin–orbit coupling takes the ground state's density of states at the Fermi level from 0.08 to 0.14 per eV per atom."]}, "run_times": {"this_property": ["Our DFT code, r²SCAN+rVV10 single point with density of states (4 atoms, 384 k-points, 2,310-point k-mesh for the density of states): 21 s on 16 vCPUs (AMD EPYC)."]}}